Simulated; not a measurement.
{"formula": "LiAg(BF4)2", "space_group": "P-3m1", "property": "refractive index and optical absorption", "method": {"name": "r²SCAN by independent particles, moved to HSE06's gap, without excitons, local fields, phonons or spin–orbit coupling", "program": "dft", "known_error": "In our tests on 54 crystals with direct gaps over 1.2 eV, it missed the refractive index measured below the gap by 3% on average, while Abbe numbers were about a quarter too high, and absorption near the edge was often only half the measured."}, "notes": ["The onsets rest on HSE06's gap, which is too narrow in such halides, and leave out excitons, which lower a real edge and so take back part of that error. In our tests on five, that gap lay from 1.5 eV under the measured edge of absorption to 0.3 above it.", "The remaining notes are on the crystal's structure and ground state.", "r²SCAN puts Cu's and Ag's filled d levels too high, so such a compound's gap is typically 1 to 2 eV too narrow, and can close."], "caution": "Some of these results are doubtful; see the notes after them.", "structure": {"cell": {"a": 5.011, "c": 6.569}, "sites": [["Li", "1a", 0, 0, 0], ["Ag", "1b", 0, 0, 0.5], ["B", "2d", "1/3", "2/3", 0.2612], ["F", "2d", "1/3", "2/3", 0.473], ["F", "6i", 0.1809, 0.8191, 0.1897]], "relaxed_in": "r²SCAN", "starting_structure": "a calculated one from the Alexandria database"}, "values": {"refractive_index_at_long_wavelengths": 1.39, "electronic_permittivity": 1.93, "refractive_index_at_589_nm": 1.39, "birefringence_at_long_wavelengths": 0.001, "birefringence_at_589_nm": 0.001, "abbe_number": 120, "onset_of_direct_absorption_at_1_per_μm_eV": 8.93, "onset_above_band_gap_eV": 2.64, "onset_of_direct_absorption_at_10_per_μm_eV": 9.63, "direct_absorption_at_589_nm_per_μm": 0, "efficiency_of_an_ideal_solar_cell_0.5_μm_thick_by_direct_absorption_percent": 0.0}, "ground_state": {"method": "r²SCAN", "program": "dft", "energy_above_hull_meV_per_atom": 4, "magnetic_order": "none"}, "notes_on_the_results": {"notes": ["Every transition is moved up by 1.65 eV, which makes the least direct gap 6.29 eV, as in HSE06. That is also its band gap, to within 0.02 eV.", "The transition across r²SCAN's least direct gap, at Γ, is forbidden or nearly so: its Kane energy 2|p|²/m is under 0.01 eV. No transition at that point up to 3.0 eV higher has a mean Kane energy of 1 eV.", "Direct absorption that is under 1 per μm, but can still matter in a thick piece, begins at the least direct gap of 6.29 eV.", "Some polarisation reaches 1 per μm at 7.32 eV, but from 7.65 to 8.82 eV none does, and only at 9.49 eV do they all. By axis, it is first reached at 7.32 eV across c and 9.49 eV along c. In between, the strongest absorption falls back to 0.00 per μm, at 8.39 eV.", "Up to 13 eV, the mean ε₂, smoothed by 0.1 eV, has peaks of 1.0 at 10.7 eV and 1.1 at 11.7 eV.", "Spin–orbit coupling, which is left out, narrows the least direct gap by 0.14 eV, and may move the onsets by as much.", "A weaker band lies below the main absorption, and the onset at 1 per μm may be either's."]}, "run_times": {"this_property": ["HSE06 single point with band energies (12 atoms, 36 k-points, bands at 3 k-points): 21 s on 16 vCPUs (Intel Xeon).", "r²SCAN single point with independent-particle optics (12 atoms, 144 k-points, 75 bands, k·p interpolation between the k-points): 26 s on 4 vCPUs (Intel Xeon).", "r²SCAN single point with independent-particle optics (12 atoms, 144 k-points, 1 k-point for the optics, 22 empty bands): 9 s on 4 vCPUs (Intel Xeon).", "Together these used 7.9 vCPU-minutes."]}}